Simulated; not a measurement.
{"formula": "BaCa3Au2", "space_group": "C2/m", "property": "relaxed structure and formation energy", "method": {"name": "r²SCAN", "program": "dft", "known_error": "On alloys and other crystals with few anions or none in our tests, it missed measured formation enthalpies by 0.05 eV per atom and volumes by 1.5% on average. Its competing phases and elements may have used any of our builds. Put on one zero, their energies agreed within 0.13 meV per atom in nine of ten, but about one magnetic run in fifty ended in another state."}, "notes": ["The values with spin–orbit coupling rest on a further run, with no atom moved. All the others leave it out.", "The hull is built from a list of measured and predicted phases of these elements, in the same method. Most of those were relaxed by a learned potential and then loosely by DFT, which in a few left the potential's cell as it was.", "In our tests the cohesive energies of 22 transition metals missed by 0.4 eV per atom on average, and a compound carries its elements' errors in proportion.", "The states at the Fermi level are averaged over about 0.1 eV.", "A label such as Ca1 counts that element's sites, in the structure's order.", "The formation energy is relative to bcc Ba, fcc Ca and fcc Au.", "Our list of phases has no other structure of this formula, so none was compared."], "values": {"formation_energy_eV_per_atom": -0.563, "energy_above_hull_meV_per_atom": 65, "cohesive_energy_eV_per_atom": 3.09, "band_gap_eV": 0.0, "states_at_fermi_level_per_eV_per_atom": 0.71, "unenhanced_sommerfeld_coefficient_mJ_per_K2_per_mol_of_atoms": 1.66, "density_g_per_cm3": 5.32, "volume_Å3_per_atom": 33.9, "magnetic_order": "none", "formation_energy_with_spin_orbit_eV_per_atom": -0.573, "band_gap_with_spin_orbit_eV": 0.0, "states_at_fermi_level_with_spin_orbit_per_eV_per_atom": 0.67, "dimensions_of_bonding": 3, "is_polar": false, "nearest_neighbours_Å": {"Ca–Au": 2.93, "Ba–Au": 3.34}, "neighbours": {"Ba": "6 Au (2 at 3.34, 2 at 3.55 and 2 at 3.59 Å) and 4 Ca (2 at 3.95, 1 at 3.96 and 1 at 4.10 Å)", "Ca1": "3 Au (2 at 3.06 and 1 at 3.33 Å), 3 Ca (2 at 3.54 and 1 at 3.69 Å) and 1 Ba at 3.96 Å", "Ca2": "4 Au (1 at 2.93, 2 at 2.96 and 1 at 3.24 Å), 5 Ca (2 at 3.43, 2 at 3.54 and 1 at 3.88 Å) and 2 Ba at 3.95 Å", "Ca3": "2 Au at 3.08 Å (88° apart), 5 Ca (1 at 3.88, 2 at 4.11 and 2 at 4.15 Å) and 1 Ba at 4.10 Å", "Au1": "6 Ca at 2.96 to 3.33 Å and 2 Ba at 3.59 Å", "Au2": "3 Ca (1 at 2.93 and 2 at 3.06 Å), 1 Au at 3.03 Å and 4 Ba (2 at 3.34 and 2 at 3.55 Å)"}, "lowest_mixture_of_other_formulas": [{"formula": "Ca5Au3", "space_group": "I4/mcm", "share_of_atoms": 0.622, "formation_energy_eV_per_atom": -0.71, "structure_is_from": "the Materials Project"}, {"formula": "Ba3Au", "space_group": "P6_322", "share_of_atoms": 0.222, "formation_energy_eV_per_atom": -0.436, "structure_is_from": "our own calculations"}, {"formula": "Ca5Au2", "space_group": "C2/c", "share_of_atoms": 0.156, "formation_energy_eV_per_atom": -0.573, "structure_is_from": "the Materials Project"}], "energy_above_that_mixture_meV_per_atom": 65}, "structure": {"cell": {"a": 19.342, "b": 4.296, "c": 10.787, "beta": 114.82}, "sites": [["Ba", "4i", 0.1197, 0, 0.1583], ["Ca", "4i", 0.033, 0, 0.687], ["Ca", "4i", 0.3227, 0, 0.0909], ["Ca", "4i", 0.3368, 0, 0.461], ["Au", "4i", 0.2188, 0, 0.7644], ["Au", "4i", 0.4807, 0, 0.1226]], "relaxed_in": "r²SCAN", "before_relaxation": {"source": "a calculated one from the Alexandria database", "space_group": "C2/m", "cell": {"a": 19.208, "b": 4.531, "c": 10.595, "beta": 118.26}, "sites": [["Ba", "4i", 0.122, 0, 0.1495], ["Ca", "4i", 0.0321, 0, 0.6844], ["Ca", "4i", 0.3231, 0, 0.0975], ["Ca", "4i", 0.3485, 0, 0.4854], ["Au", "4i", 0.2118, 0, 0.7513], ["Au", "4i", 0.4943, 0, 0.1587]]}}, "notes_on_the_results": {"notes": ["DFT reaches this structure both by itself and after a learned potential has taken the relaxation's first steps. No distortion of lower symmetry was looked for, except any that an order of spins or orbitals brings, so the crystal may be unstable against one.", "No lower state came from starting with parallel spins."]}, "run_times": {"relaxation_and_ground_state": ["The learned potential PET-MAD, first guess at the structure, which DFT may not use (12 atoms): 14 s on 4 vCPUs (AMD EPYC).", "r²SCAN single point, 3 runs (12 atoms): from 9 s (90 k-points, light settings) to 2.5 min (36 k-points, spin-polarised) on 4 vCPUs, summing to 4.1 min.", "r²SCAN single point, 3 runs (12 atoms): from 24 s to 44 s (both of those: 90 k-points, spin-polarised, light settings) on 16 vCPUs (Intel Xeon), summing to 98 s.", "r²SCAN relaxation, 2 runs (12 atoms): 20 s (108 k-points, 5 steps) and 24 s (48 k-points, 6 steps) on 16 vCPUs (Intel Xeon).", "r²SCAN single point with band energies (12 atoms, 108 k-points, bands at 178 k-points): 33 s on 16 vCPUs (Intel Xeon).", "r²SCAN single point with density of states (12 atoms, 60 k-points, 480-point k-mesh for the density of states): 18 s on 16 vCPUs (Intel Xeon).", "r²SCAN+SOC single point with density of states (12 atoms, 60 k-points, 480-point k-mesh for the density of states): 2.1 min on 16 vCPUs (Intel Xeon).", "Together these used 1.7 vCPU-hours."]}}